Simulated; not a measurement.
{"formula": "Sr2Cu3ZnAl4", "space_group": "P-4m2", "property": "electric field gradients and quadrupole couplings", "method": {"name": "r²SCAN", "program": "dft", "known_error": "In our tests on 74 crystals, 83 quadrupole couplings of various elements lay typically 10% from the measured ones, and within 25% four times in five, though small ones can be far off."}, "caution": "Some of these results are doubtful; see the notes after them.", "structure": {"cell": {"a": 4.31, "c": 10.488}, "sites": [["Sr", "2g", 0, 0.5, 0.2487], ["Cu", "1a", 0, 0, 0], ["Cu", "2g", 0, 0.5, 0.6263], ["Zn", "1b", 0.5, 0.5, 0], ["Al", "1c", 0.5, 0.5, 0.5], ["Al", "1d", 0, 0, 0.5], ["Al", "2g", 0, 0.5, 0.8716]], "relaxed_in": "r²SCAN", "starting_structure": "a calculated one from the Alexandria database"}, "values": {"sites": null}, "ground_state": {"method": "r²SCAN", "program": "dft", "energy_above_hull_meV_per_atom": 83, "magnetic_order": "none"}, "notes_on_the_results": {"notes": ["The gradients are for atoms at rest. Vzz is the tensor's principal value of largest size, in 10²¹ V/m², and η its asymmetry. C_Q is the size of eQVzz/h, for ⁶³Cu, which has spin 3/2 and Q = −220 mb (Stone, IAEA, INDC(NDS)-0833, 2021). A site's number counts its element's sites in the structure's order. None is given as a value, since a gradient at Cu didn't settle.", "The gradient at Cu1 didn't settle, since its Vzz of about −0.23 changes by 0.10 on a coarser mesh of k-points.", "The gradient at Cu2 didn't settle, since its Vzz of about −0.10 changes by 0.07 on a coarser mesh of k-points.", "Vzz at other sites: Sr +1.87, Zn −1.41, Al1 −0.30, Al2 −0.29, Al3 +0.33.", "At another element's site that isn't called unsure, a coarser mesh of k-points may change the gradient by up to a quarter, or by 0.04 × 10²¹ V/m² where it is small."]}, "run_times": {"this_property": ["r²SCAN single point with electric field gradients (10 atoms, 2,000 k-points): 19 s on 16 vCPUs (AMD EPYC).", "r²SCAN single point with electric field gradients (10 atoms, 968 k-points): 45 s on 4 vCPUs (AMD EPYC).", "Together these used 8.1 vCPU-minutes."]}}